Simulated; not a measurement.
{"formula": "Lu2SiO5", "space_group": "C2/c", "property": "point defect", "of": {"defect": "O vacancy", "site": ["O", "8f", 0.0889, 0.4918, 0.1367]}, "method": {"name": "DD-RSH-CAM supercell at one k-point, with the atoms held where r²SCAN left them after a search in PBEsol, and corrected for its size", "program": "VASP 6.6.1, with our DFT code for the band gap and the permittivities, and pydefect 0.10.1 for the correction", "known_error": "Seven anion vacancies' levels were 0.2 eV from measured ones on average."}, "notes": ["Charges from +2 to 0 were calculated, in a supercell of 96 atoms whose images lie 10.2 Å apart. There, at one mean-value k-point, away from Γ, VASP relaxed seven defect structures with PBEsol, and then, with r²SCAN, the best at each charge that the defect held. A relaxation stops, often at its first step in the second functional, once it is predicted to gain under 4 meV more in the first or 8 meV in the second, and that gain is counted. One that runs out of steps may have up to 50 meV left. The size correction (after Kumagai and Oba) uses a static permittivity of 9.4 to 12.2 by axis. Of three sites it is on the one that is lowest at a charge of +2, by 0.38 and 0.78 eV in PBEsol. Its other charges were started only there, and on another site its levels may differ. Of the five sites that O has, only three were calculated.", "In our tests on nine oxides of Zn, Cd or main-group metals, DD-RSH-CAM's gap was always wider than the measured one, by 0.7 eV on average. So this gap may be too wide, and levels may lie nearer one edge or both than is given.", "The remaining notes are on the crystal's structure and ground state.", "The gap in r²SCAN is typically 20 to 30% too narrow, by our tests."], "caution": "Some of these results are doubtful; see the notes after them.", "values": {"host_band_gap_eV": 8.03, "stable_charges": [2, 0], "further_charges_may_be_stable": true, "transition_levels": [{"charges": "+2/0", "above_valence_band_eV": 4.93, "below_conduction_band_eV": 3.11}]}, "structure": {"cell": {"a": 14.256, "b": 6.641, "c": 10.225, "beta": 122.16}, "sites": [["Lu", "8f", 0.0371, 0.2438, 0.4675], ["Lu", "8f", 0.1408, 0.1225, 0.8371], ["Si", "8f", 0.1823, 0.4076, 0.3067], ["O", "8f", 0.0177, 0.0969, 0.8976], ["O", "8f", 0.0889, 0.4918, 0.1367], ["O", "8f", 0.1203, 0.2108, 0.325], ["O", "8f", 0.2018, 0.1502, 0.6769], ["O", "8f", 0.202, 0.4281, 0.9367]], "relaxed_in": "r²SCAN", "starting_structure": "a measured one from the Crystallography Open Database"}, "ground_state": {"method": "r²SCAN", "program": "our DFT code", "energy_above_hull_meV_per_atom": 0, "magnetic_order": "none"}, "notes_on_the_results": {"notes": ["VASP then ran DD-RSH-CAM on three of the defect's structures and on the perfect cell, with the atoms held. Those are the states that were stable in r²SCAN or might become so, and the hybrid hasn't tested any other charge. The valence-band top is the perfect cell's highest level, moved by r²SCAN's step from its k-point to the true top, and the gap of 8.0 eV is DD-RSH-CAM's by our DFT code. DD-RSH-CAM's share of exact exchange falls from 100% at short range to 30% at long range, which is the inverse of the crystal's electronic permittivity, and is half way between at 0.3 Å.", "As the Fermi level rises through the gap, the defect's charge goes from +2 to 0. (+2/0) lies 4.93 eV above the valence-band top and 3.11 eV below the conduction-band bottom. It takes more than one electron at once (negative U), and there the charge +1 lies 0.51 eV higher. No negative state was found to be stable in the gap.", "Counting from the valence-band top, the study from r²SCAN's energies, in HSE06's gap of 6.3 eV, has (+2/0) at 3.52 eV. That puts (+2/0) 2.73 eV below HSE06's conduction-band bottom.", "At a charge of +2, its nearest Si (at first 1.63 Å away) moves about 0.85 Å outwards. At a charge of 0, its nearest Si (at first 1.63 Å away) moves about 0.25 Å inwards.", "At a charge of 0, DD-RSH-CAM leaves a force of 1.1 eV/Å, net of any in the perfect cell, on an atom, so that state might gain up to some tenths of an eV by relaxing.", "No run was made at a negative charge, since the search stops where PBEsol shows no level of the defect's own for more electrons, so such a state isn't ruled out.", "The remaining notes are on the crystal's structure and ground state.", "An estimate puts this formula's other structure higher. It rests on a stored DFT result in our DFT code's r²SCAN."]}, "run_times": {"this_property": ["Our DFT code, r²SCAN DFPT permittivity and Born charges with their ground state (32 atoms, 30 k-points, further k-points of its own for the field's response): 50 s on 16 vCPUs (AMD EPYC).", "Our DFT code, RPA@r²SCAN dielectric matrix at one q-point with its ground state (32 atoms, 3 k-points, 1,709 empty bands, 150 eV screening cutoff): 61 s on 16 vCPUs (AMD EPYC).", "Our DFT code, DD-RSH-CAM single point (32 atoms, 16 k-points): 2.3 min on 16 vCPUs (AMD EPYC).", "Our DFT code, r²SCAN single point (32 atoms, 30 k-points): 24 s on 4 vCPUs (AMD EPYC).", "Our DFT code, HSE06 single point (32 atoms, 16 k-points): 1.9 min on 16 vCPUs (AMD EPYC).", "Our DFT code, r²SCAN single point with band energies (32 atoms, 60 k-points, bands at 4 k-points): 16 s on 16 vCPUs (AMD EPYC).", "Our DFT code, r²SCAN DFPT Γ-point phonons, permittivity and Born charges with their ground state (32 atoms, 30 k-points, further k-points of its own for the field's response): 1.9 min on 16 vCPUs (AMD EPYC).", "pydefect, finite-size charge corrections, 10 runs: 2 to 3 s each on 4 vCPUs, summing to 25 s.", "Its runs, timed or not, include those on the perfect crystal, and the semilocal search for the defect's structures."]}}